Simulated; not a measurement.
{"formula": "Co3Al2Si3O12", "space_group": "Ia-3d", "property": "relaxed structure and ground state", "method": {"name": "rVV10", "program": "VASP 6.6.1", "in_general": "The crystal is relaxed with density functional theory in VASP, a plane-wave PAW code, using rVV10, a nonlocal van der Waals functional, with spin. DFT starts from a learned potential's guess (PET-MAD or PET-OMat) where that lies near the starting structure, and from the starting structure too where the guess goes far. A few collinear magnetic orders are tried wherever a moment survives, and the relaxation keeps the starting symmetry unless such an order lowers it. All this is at 0 K, for perfectly ordered crystals, without zero-point energy, spin–orbit coupling or a Hubbard U. VASP gives the energies, forces and stresses, and our own optimiser moves the atoms and the cell, with the stress corrected for the finite cutoff.", "caveats": ["This functional's exchange is a GGA's, which makes a magnetic insulator's gap far too narrow, or closes it. In our test rev-vdW-DF2 gave NiCl₂ 1.0 eV, where HSE06 gave 4.2."]}, "notes": ["This functional's exchange is a GGA's, which makes a magnetic insulator's gap far too narrow, or closes it. In our test rev-vdW-DF2 gave NiCl₂ 1.0 eV, where HSE06 gave 4.2."], "structure": {"cell": {"a": 11.58}, "sites": [["Co", "24c", 0.125, 0, 0.25], ["Al", "16a", 0, 0, 0], ["Si", "24d", 0.375, 0, 0.25], ["O", "96h", 0.0337, 0.0517, 0.6528]], "relaxed_in": "rVV10", "starting_structure": "a measured one from the Crystallography Open Database", "before_relaxation": {"space_group": "Ia-3d", "cell": {"a": 11.46}, "sites": [["Co", "24c", 0.125, 0, 0.25], ["Al", "16a", 0, 0, 0], ["Si", "24d", 0.375, 0, 0.25], ["O", "96h", 0.0336, 0.0512, 0.6529]]}}, "values": {"volume_Å3_per_atom": 9.71, "density_g_per_cm3": 4.34, "formation_energy_eV_per_atom": -2.321, "band_gap_eV": 1.21, "least_direct_gap_eV": 1.21, "magnetic_order": "antiferromagnetic", "net_spin_moment_μB_per_formula_unit": 0.0, "largest_atomic_spin_moment_μB": 2.55}, "measured": ["Measured at an unlisted temperature: a = 11.460 Å (Ross et al., American Mineralogist 81, 61, 1996; COD 9001715). The relaxed volume is 3.2% larger. In the measured cell, the relaxed fractional coordinates put every atom within 0.01 Å of its measured place."], "notes_on_the_results": {"notes": ["Relaxed Co₃Al₂Si₃O₁₂: space group Ia-3d, 80 atoms in the primitive cell, 9.71 Å³ per atom, 4.34 g/cm³", "Neighbours: Co has 8 O (4 at 2.24 and 4 at 2.35 Å). Al has 6 O at 1.91 Å [AlO₆ octahedron]. Si has 4 O at 1.66 Å [SiO₄ tetrahedron, angles 101 to 114°]. O has 1 Si at 1.66 Å, 1 Al at 1.91 Å (Si–O–Al 130°) and 2 Co at 2.24 and 2.35 Å. The shortest Co–Si distance is 2.90 Å, Co–Al 3.24 Å, Al–Si 3.24 Å, Co–Co 3.55 Å and Si–Si 3.55 Å.", "Formation energy: −2.321 eV per atom, from ferromagnetic hcp Co (space group P6_3/mmc), fcc Al (space group Fm-3m), Si (space group Fd-3m) and O₂ molecules.", "Magnetism: antiferromagnetic, with no net moment. Spins are parallel out to 3.55 Å, and opposed in all of the Co–Co pairs at 5.42 Å and in all at 5.79 Å. The moments within atomic spheres, whose radii are about 0.4 of each atom's shortest bond and so grow with it, are Co ±2.55, O ±0.06 μB. A doubled cell would be over our limit of 80 atoms, so spins that are one cell apart were parallel in every start.", "This is the lowest state found from five collinear starts. On the structure relaxed from parallel spins, rougher runs with fewer k-points give the states these energies in meV per Co, by the share of Co–Co pairs that are opposed: this order (none at 3.55 Å, all at 5.42 Å and all at 5.79 Å), −5.1; half at 3.55 Å, half at 5.42 Å and none at 5.79 Å, −2.3; parallel, 0; half at 3.55 Å, half at 5.42 Å and all at 5.79 Å, +1.8. With the full k-points, and relaxed only where that promised a gain, this state lies 5.1 meV per Co below parallel spins. Relaxing this order promised next to no gain, so its structure is the one to which the parallel start relaxed. The list leaves out the state without moments, which lies at +1890.", "Band gap (rVV10): 1.21 eV, direct, at H."]}, "run_times": {"this_calculation": ["The learned potential PET-OMat, first guess at the structure, which DFT may not use (80 atoms): 12 s on 4 vCPUs (Intel Xeon).", "VASP, rVV10 single point, 8 runs (80 atoms): from 3.0 min (2×2×2 k-mesh, light settings) to 13 min (3×3×3 k-mesh, spin-polarised) on 32 vCPUs (AMD EPYC), summing to 70 min.", "The learned potential PET-OMat, finite-difference Hessian to precondition DFT's relaxation (80 atoms): 15 s on 4 vCPUs (AMD EPYC).", "VASP, rVV10 relaxation (80 atoms, 2×2×2 k-mesh, spin-polarised, 3 steps): 25 min on 32 vCPUs (AMD EPYC).", "VASP, rVV10 single point with band energies (80 atoms, 3×3×3 k-mesh, bands at 11 k-points, spin-polarised): 29 min on 32 vCPUs (AMD EPYC).", "Together these used 66 vCPU-hours."]}}